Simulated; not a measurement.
{"formula": "BiSc3(BO3)4", "space_group": "R32", "property": "large polarons", "method": {"name": "r²SCAN, by Fröhlich's model and Feynman's solution of it, from the band masses, the Born charges and the vibrations at Γ", "program": "dft", "known_error": "In our tests on six simple semiconductors and halides, the electrons' coupling lay within 20% of the value that follows from measurements in five (listed by Devreese, arXiv:cond-mat/0004497) and was half of it in CuCl (whose measured phonon we took from memory), and holes, edges of d or f bands and compounds of Pb, Bi or Po weren't tested."}, "notes": ["The values leave out spin–orbit coupling.", "The remaining notes are on the crystal's structure and ground state.", "With spin–orbit coupling a gap in r²SCAN is usually too narrow, so it needn't be nearer the real one than the gap without."], "structure": {"cell": {"a": 9.813, "c": 7.91}, "sites": [["Bi", "3a", 0, 0, 0], ["Sc", "9d", 0.5478, 0, 0], ["B", "3b", 0, 0, 0.5], ["B", "9e", 0.4525, 0, 0.5], ["O", "9e", 0.5921, 0, 0.5], ["O", "9e", 0.8597, 0, 0.5], ["O", "18f", 0.019, 0.2108, 0.179]], "relaxed_in": "r²SCAN", "starting_structure": "a calculated one from the Alexandria database"}, "values": {"electron_frohlich_coupling": null, "electron_polaron_binding_meV": null, "electron_polaron_mass_m_e": null, "hole_frohlich_coupling": null, "hole_polaron_binding_meV": null, "hole_polaron_mass_m_e": null, "mean_longitudinal_polar_phonon_meV": null}, "ground_state": {"method": "r²SCAN", "program": "dft", "energy_above_hull_meV_per_atom": 0, "magnetic_order": "none"}, "notes_on_the_results": {"notes": ["A vibration at Γ is imaginary, at 63i cm⁻¹, so the crystal would distort. That vibration's kinetic energy is 90% O. The model can't be solved with that vibration. ε∞, which doesn't depend on the vibrations, is 3.83.", "The remaining notes are on the crystal's structure and ground state.", "Without spin–orbit coupling, a wide gap in r²SCAN of an oxide of Bi is typically within about 10% of the measured edge of absorption."]}, "run_times": {"this_property": ["r²SCAN DFPT Γ-point phonons, permittivity and Born charges with their ground state (20 atoms, 54 k-points, further k-points of its own for the field's response): 38 s on 16 vCPUs (AMD EPYC).", "r²SCAN single point with band energies, 2 runs (20 atoms, 54 k-points): 12 s (bands at 56 k-points) and 16 s (bands at 105 k-points) on 16 vCPUs (AMD EPYC).", "r²SCAN single point with band energies, 3 runs (20 atoms, 54 k-points, bands at 16 k-points): 11 to 13 s each on 4 vCPUs (AMD EPYC), summing to 35 s.", "Together these used 20 vCPU-minutes."]}}